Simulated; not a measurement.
{"formula": "SnB4O7", "space_group": "Pmn2_1", "property": "point defect", "of": {"defect": "Sn vacancy"}, "method": {"name": "r²SCAN supercell at one k-point, searched from several starting structures in PBEsol, corrected for its size, and set against HSE06's band edges", "program": "VASP 6.6.1, with our DFT code for the band edges and the permittivity, and pydefect 0.10.1 for the correction", "known_error": "This sort of defect wasn't checked systematically, but donors' levels deeper than 0.1 eV were 0.4 eV from measured ones on average, and anion vacancies' 0.6 eV, and localised holes were up to 0.8 eV too deep; formation energies were 0.5 eV off for Schottky and Frenkel pairs, nearly all in halides, and a like calculation of neutral oxygen vacancies was 0.8 eV off."}, "notes": ["Charges from +2 to −2 were calculated, in a supercell of 120 atoms whose images lie 9.6 Å apart. There, at one mean-value k-point, away from Γ, VASP relaxed 31 defect structures with PBEsol, and then, with r²SCAN, the best at each charge that the defect held. A relaxation stops, often at its first step in the second functional, once it is predicted to gain under 4 meV more in the first or 8 meV in the second, and that gain is counted. One that runs out of steps may have up to 50 meV left. The size correction (after Kumagai and Oba) uses a static permittivity of 13 to 27 by axis.", "At a charge of 0 or above, the vacancy's holes can bond the anions around it in many ways. So further starting structures brought those anions together, or moved one towards the empty site. The most promising new structures, if any, were also relaxed in r²SCAN, and count where it finds them clearly lower. A still lower one isn't ruled out.", "The remaining notes are on the crystal's structure and ground state.", "The measured crystal that matches it was made under high pressure, and may be only metastable at normal pressure.", "The gap in r²SCAN is typically 20 to 30% too narrow, by our tests."], "caution": "Some of these results are doubtful; see the notes after them.", "structure": {"cell": {"a": 10.872, "b": 4.451, "c": 4.237}, "sites": [["Sn", "2a", 0, 0.1705, 0], ["B", "4b", 0.1227, 0.6721, 0.445], ["B", "4b", 0.2489, 0.8238, 0.9143], ["O", "2a", 0, 0.768, 0.3361], ["O", "4b", 0.1382, 0.7273, 0.7744], ["O", "4b", 0.143, 0.3591, 0.3645], ["O", "4b", 0.2189, 0.8713, 0.2684]], "relaxed_in": "r²SCAN", "starting_structure": "a measured one from the Crystallography Open Database"}, "values": {"host_band_gap_eV": 4.79, "stable_charges": [0, -1, -2], "further_charges_may_be_stable": true, "transition_levels": [{"charges": "0/-1", "above_valence_band_eV": null, "below_conduction_band_eV": null}, {"charges": "-1/-2", "above_valence_band_eV": 1.23, "below_conduction_band_eV": 3.57, "kind": "hole localised at the defect"}], "formation_energy_with_fermi_level_at_valence_band_top_eV": {"0": null, "-1": 3.5, "-2": 4.72}, "formation_energy_with_fermi_level_in_mid_gap_eV": -0.07, "growth_for_these_energies": {"favours_the_defect": "most", "chemical_potentials_from_elements_at_0_K_eV": {"Sn": -0.32}, "in_equilibrium_with": ["solid B₂O₃ from the Materials Project", "solid SnO₂ from the Materials Project"]}, "opposite_growth": {"chemical_potentials_from_elements_at_0_K_eV": {"Sn": 0.0}, "in_equilibrium_with": ["elemental Sn"], "adds_to_formation_energy_eV": 0.32}, "unpaired_electrons": {"-1": 1, "-2": 0}, "capture_of_a_carrier": {"charge_before": -1, "captures": "electron", "zero_phonon_line_eV": 3.57, "relaxation_energy_eV": 1.09, "mean_phonon_energy_meV": 89, "huang_rhys_factor": null, "classical_barrier_to_nonradiative_capture_eV": 1.4, "emission_peak_if_radiative_eV": 2.47, "emission_width_at_300_K_eV": 0.76}}, "ground_state": {"method": "r²SCAN", "program": "our DFT code", "energy_above_hull_meV_per_atom": 0, "magnetic_order": "none"}, "notes_on_the_results": {"notes": ["Aligned by the mean electrostatic potential, HSE06's valence-band top lies 0.54 eV below r²SCAN's, and its conduction-band bottom 0.20 eV above r²SCAN's, whose gap is 4.05 eV with the supercell's settings. These values leave out spin–orbit coupling, which narrows the ground state's gap by 0.05 eV. Unless it is said below, a deep level stays put while those edges move, so its depth changes by that edge's shift.", "The level (0/−1) isn't given: a further hole may well be held like the one before it, but this method can't show how deeply. At the level (−1/−2) the hole is localised on a single Sn (one with 5 O neighbours). Its energy is taken from the orbital that it empties, in the distorted cell with that orbital filled, since r²SCAN would spread it out, and moves with the valence-band top from r²SCAN to HSE06. It isn't known whether the defect can turn positive.", "At a charge of −2, its 5 nearest O (at first 2.29 to 2.66 Å away) move about 0.05 Å outwards. At a charge of −1 the defect has the localised hole. 52% of its orbital is on one Sn, with 32% in all on four O nearby. The Sn's 5 bonds to O, of 2.22 to 2.54 Å, shorten by between 0.10 and 0.20 Å. The Sn moves 0.24 Å relative to those neighbours.", "At a charge of 0 it or the atoms near it can rearrange, but the best such structure that was found misses being stable by 0.63 eV where it comes nearest: one O atom nearby moves 1.6 Å, and then has 1 B at 1.37 Å and 1 Sn at 1.93 Å.", "At a charge of −1 the defect can capture an electron from the conduction-band bottom, which frees 3.57 eV. The atoms then move, by 3.7 amu^½ Å in mass-weighted distance, and give 1.09 eV to phonons, so the emission peaks at 2.47 eV. Of that relaxation, 0.32 eV is the correction for the cell's size, mostly for the ions' polarisation beyond it. The motion and its forces are only those within the cell. By the forces that set off that motion, the phonons' mean energy is 89 meV, and so the Huang–Rhys factor is 12. That makes the band 0.73 eV wide at half its height in the cold, and 0.76 eV at 300 K. The two states' parabolas cross 1.4 eV up, which is the classical barrier to capture without light. Any error in HSE06's gap passes into these energies. Stiff modes rule the phonons' mean energy, and far softer ones the atoms' motion, so that Huang–Rhys factor can't be trusted. In our tests in GaN, this method's emission peaks were 0.15 to 0.9 eV too low.", "These further numbers aren't settled. A state at a charge of +1 isn't counted, since this method can't put a further, loosely held hole on the same footing as the trapped first one. If it is counted, then by r²SCAN's own states, at +2, +1, 0 and −2, without the trapped one, (+1/−2) lies 0.40 eV above the valence-band top.", "By this method a hole also traps itself in the perfect crystal, by 0.60 eV, so no more than the rest of its depth binds it to the defect.", "These numbers aren't settled, and are only for information. With the Fermi level at the valence-band top, the formation energy came out at 3.43 eV or less at a charge of 0. A bound isn't a run's energy, but that of the next charge with a weakly bound carrier added.", "O₂ is taken as no richer than at 1000 K and 1 bar, and all else is at 0 K. With the Fermi level less than 2.43 eV below the conduction-band bottom its energy is below zero, so it would form until it had pushed the Fermi level back.", "Only the nearest neighbours are listed, so longer bonds may be left out. HSE06 often makes so wide a gap too narrow, by a few tenths of an eV or, in the widest, by over 2 eV, so levels may lie further from one edge or both than is given, and one just inside the true gap may be missed. The edges' error also passes into the formation energies of charged states, and of those with a shallow or localised carrier."]}, "run_times": {"this_property": ["Our DFT code, r²SCAN single point (24 atoms, 60 k-points): 15 s on 4 vCPUs (AMD EPYC).", "Our DFT code, HSE06 single point with band energies (24 atoms, 36 k-points, bands at 1 k-point): 51 s on 16 vCPUs (AMD EPYC).", "Our DFT code, r²SCAN single point with band energies (24 atoms, 147 k-points, bands at 4 k-points): 25 s on 4 vCPUs (AMD EPYC).", "Our DFT code, r²SCAN DFPT Γ-point phonons, permittivity and Born charges with their ground state (24 atoms, 60 k-points, further k-points of its own for the field's response): 56 s on 16 vCPUs (AMD EPYC).", "pydefect, finite-size charge corrections, 32 runs: 2 to 8 s each on 4 vCPUs, summing to 1.7 min.", "Its runs, timed or not, include those on the perfect crystal, and any on an element, but not those behind its hull of competing phases."]}}